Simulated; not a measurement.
{"series": "β-Hydride elimination from Et in MEt(NMe2)3, in the gas", "what_changes": "the central atom, M", "about": "These values are gathered from the members' own records, and the series may have further members that aren't given here. A pair of members is compared in the methods that have both. The methods disagree on it if two put it in opposite orders, each by more than any stated margin, and it's otherwise too close to tell if one is within that margin. Signs are counted likewise. A percentage is null where the mean size is within the margin. Agreement between methods doesn't show that they're right.", "quantities": [{"quantity": "the reaction's enthalpy at 298 K, in kJ/mol", "methods_and_checks": ["Single points, in Gaussian bases, on PBE0-D3(BJ) structures, with shared vibrational and spin–orbit terms. CCSD(T) is in a triple-zeta basis, with MP2's correction to quadruple zeta. A member may never have been made. The check that follows covers only the members that are marked as within it. On 16 measured enthalpies of reductive elimination (of H2, CH4, SiH4 or a halogen, mostly from groups 13 and 14), ωB97M-V is off by a mean of 11 kJ/mol (3.7%), and passes the marks that were set beforehand."], "members": [{"member": "TiEt(NMe2)3", "ωB97M-V": 116.2, "PBE0-D3(BJ)": 132.6, "r²SCAN-D4": 125.7, "ωB97M(2)": 117.8, "CCSD(T)": 116.4}, {"member": "ZrEt(NMe2)3", "ωB97M-V": 111.8, "PBE0-D3(BJ)": 128.0, "r²SCAN-D4": 120.1, "ωB97M(2)": 113.3, "CCSD(T)": 110.4}, {"member": "HfEt(NMe2)3", "ωB97M-V": 114.0, "PBE0-D3(BJ)": 128.7, "r²SCAN-D4": 121.1, "ωB97M(2)": 116.6, "CCSD(T)": 111.8}, {"member": "SiEt(NMe2)3", "ωB97M-V": 130.1, "PBE0-D3(BJ)": 140.6, "r²SCAN-D4": 132.6, "ωB97M(2)": 128.4, "CCSD(T)": 123.3}], "agreement": {"margin": 4.0, "all methods": {"on_each_member's_sign": {"agree": 4, "disagree": 0}, "on_each_pair's_order": {"agree": 4, "disagree": 0, "too_close_to_tell": 2}}, "PBE0-D3(BJ) against ωB97M-V": {"on_each_member's_sign": {"agree": 4, "disagree": 0}, "on_each_pair's_order": {"agree": 4, "disagree": 0, "too_close_to_tell": 2}, "mean_difference": 14.4, "mean_absolute_difference_as_percent_of_the_mean_size": 12.2, "mean_absolute_difference_in_changes_between_members_as_percent_of_their_mean_size": 33.6}, "r²SCAN-D4 against ωB97M-V": {"on_each_member's_sign": {"agree": 4, "disagree": 0}, "on_each_pair's_order": {"agree": 4, "disagree": 0, "too_close_to_tell": 2}, "mean_difference": 6.85, "mean_absolute_difference_as_percent_of_the_mean_size": 5.8, "mean_absolute_difference_in_changes_between_members_as_percent_of_their_mean_size": 38.9}, "ωB97M(2) against ωB97M-V": {"on_each_member's_sign": {"agree": 4, "disagree": 0}, "on_each_pair's_order": {"agree": 4, "disagree": 0, "too_close_to_tell": 2}, "mean_difference": 1.0, "mean_absolute_difference_as_percent_of_the_mean_size": 1.6, "mean_absolute_difference_in_changes_between_members_as_percent_of_their_mean_size": 22.8}, "CCSD(T) against ωB97M-V": {"on_each_member's_sign": {"agree": 4, "disagree": 0}, "on_each_pair's_order": {"agree": 4, "disagree": 0, "too_close_to_tell": 2}, "mean_difference": -2.55, "mean_absolute_difference_as_percent_of_the_mean_size": 2.2, "mean_absolute_difference_in_changes_between_members_as_percent_of_their_mean_size": 38.2}}}, {"quantity": "the saddle point's enthalpy over the separate reactants at 298 K, in kJ/mol", "methods_and_checks": ["Single points, in Gaussian bases, on PBE0-D3(BJ) structures, with shared vibrational and spin–orbit terms. CCSD(T) is in a triple-zeta basis, with MP2's correction to quadruple zeta. A member may never have been made. The check that follows covers only the members that are marked as within it. A check on 9 measured activation energies (of β-hydride elimination from alkyls of B, Al and Ga, and of the decay of SiH4, Si2H6 and GeH4) missed its marks, as only 5 gave a saddle in PBE0. With ωB97M-V added for such saddles, 9 of the same cases give one, and ωB97M-V is off by a mean of 10 kJ/mol (6.3%), and most on Si2H6, whose saddle lies under its products. Its changes between like molecules are 83% off, and too few are clear for a verdict."], "members": [{"member": "TiEt(NMe2)3", "ωB97M-V": 159.7, "PBE0-D3(BJ)": 159.9, "r²SCAN-D4": 152.3, "ωB97M(2)": 156.5, "CCSD(T)": 153.8}, {"member": "ZrEt(NMe2)3", "ωB97M-V": 135.9, "PBE0-D3(BJ)": 136.7, "r²SCAN-D4": 128.9, "ωB97M(2)": 137.9, "CCSD(T)": 135.8}, {"member": "HfEt(NMe2)3", "ωB97M-V": 146.5, "PBE0-D3(BJ)": 146.7, "r²SCAN-D4": 137.4, "ωB97M(2)": 147.1, "CCSD(T)": 146.4}, {"member": "SiEt(NMe2)3", "ωB97M-V": 361.8, "PBE0-D3(BJ)": 351.8, "r²SCAN-D4": 340.7, "ωB97M(2)": 364.2, "CCSD(T)": 361.6}], "agreement": {"margin": 4.0, "all methods": {"on_each_member's_sign": {"agree": 4, "disagree": 0}, "on_each_pair's_order": {"agree": 6, "disagree": 0}}, "PBE0-D3(BJ) against ωB97M-V": {"on_each_member's_sign": {"agree": 4, "disagree": 0}, "on_each_pair's_order": {"agree": 6, "disagree": 0}, "mean_difference": -2.2, "mean_absolute_difference_as_percent_of_the_mean_size": 1.4, "mean_absolute_difference_in_changes_between_members_as_percent_of_their_mean_size": 4.7}, "r²SCAN-D4 against ωB97M-V": {"on_each_member's_sign": {"agree": 4, "disagree": 0}, "on_each_pair's_order": {"agree": 6, "disagree": 0}, "mean_difference": -11.1, "mean_absolute_difference_as_percent_of_the_mean_size": 5.5, "mean_absolute_difference_in_changes_between_members_as_percent_of_their_mean_size": 6.4}, "ωB97M(2) against ωB97M-V": {"on_each_member's_sign": {"agree": 4, "disagree": 0}, "on_each_pair's_order": {"agree": 6, "disagree": 0}, "mean_difference": 0.45, "mean_absolute_difference_as_percent_of_the_mean_size": 1.0, "mean_absolute_difference_in_changes_between_members_as_percent_of_their_mean_size": 2.6}, "CCSD(T) against ωB97M-V": {"on_each_member's_sign": {"agree": 4, "disagree": 0}, "on_each_pair's_order": {"agree": 6, "disagree": 0}, "mean_difference": -1.57, "mean_absolute_difference_as_percent_of_the_mean_size": 0.8, "mean_absolute_difference_in_changes_between_members_as_percent_of_their_mean_size": 2.5}}}]}